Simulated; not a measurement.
{"formula": "Bi2ZnB2O7", "space_group": "Pba2", "property": "the elastic constants, and the bulk, shear and Young's moduli, in a hybrid", "method": {"name": "small strains in a hybrid, starting from the crystal as relaxed in B3LYP", "program": "dft", "run_in": "B3LYP", "as_run": ["The DFT code strained the relaxed crystal in B3LYP. Its stresses are corrected for a coarse k-mesh by runs of r²SCAN."], "in_general": "The crystal is strained slightly along each independent direction, in the hybrid that relaxed it and its own magnetic order. Each cell's atoms are relaxed on a coarse k-mesh, and r²SCAN's change of stress on a fine one corrects for that, except in a magnetic or correlated insulator, or where a strain nearly closes r²SCAN's gap. The moduli are Hill's means at 0 K. The DFT code relaxes the crystal and each strained cell's atoms, and gives the stresses. Our own scripts combine them and fit the constants."}, "notes": ["The DFT code strained the relaxed crystal in B3LYP. Its stresses are corrected for a coarse k-mesh by runs of r²SCAN."], "values": {"bulk_modulus_in_GPa": 87, "shear_modulus_in_GPa": 48, "Young's_modulus_in_GPa": 123}, "structure": {"cell": {"a": 10.965, "b": 11.179, "c": 4.947}, "sites": [["Bi", "4c", 0.019, 0.1909, 0], ["Bi", "4c", 0.1819, 0.5368, 0.0007], ["Zn", "4c", 0.2425, 0.2625, 0.5094], ["B", "4c", 0.0141, 0.6259, 0.4565], ["B", "4c", 0.115, 0.9804, 0.4931], ["O", "2a", 0, 0, 0.6132], ["O", "2b", 0, 0.5, 0.369], ["O", "4c", 0.0207, 0.642, 0.7491], ["O", "4c", 0.0867, 0.3009, 0.3309], ["O", "4c", 0.1292, 0.6712, 0.3157], ["O", "4c", 0.1361, 0.0249, 0.2428], ["O", "4c", 0.1949, 0.9161, 0.6411], ["O", "4c", 0.2009, 0.1771, 0.8421]], "relaxed_in": "B3LYP", "starting_structure": "a measured one from the Crystallography Open Database"}, "notes_on_the_results": {"notes": ["Elastic constants in GPa (atoms relaxed under strains of about 1%, x along a and y in the plane of a and b): C₁₁ = 159, C₁₂ = 48.0, C₁₃ = 57.7, C₂₂ = 119, C₂₃ = 70.0, C₃₃ = 168, C₄₄ = 54.0, C₅₅ = 53.4, C₆₆ = 49.0.", "A polycrystal, by Hill's mean: bulk modulus 87.3 GPa, shear modulus 48.5 GPa, Young's modulus 123 GPa, Poisson's ratio 0.27.", "Held at the hybrid's lattice and not its own, and with its atoms relaxed, r²SCAN gives a bulk modulus of 79.0 GPa and a shear modulus of 45.7 GPa."]}, "run_times": {"this_calculation": ["r²SCAN relaxation in a fixed cell for the elastic constants, 7 runs (48 atoms, 32 k-points): from 79 s to 3.0 min (both of those: 9 steps) on 16 vCPUs, summing to 14 min.", "B3LYP relaxation in a fixed cell for the elastic constants, 6 runs (48 atoms, 4 k-points): from 39 s (5 steps) to 2.8 min (7 steps) on 16 vCPUs, summing to 8.0 min.", "r²SCAN single point for the elastic constants, 6 runs (48 atoms, 4 k-points): 17 to 18 s each on 4 vCPUs (AMD EPYC), summing to 1.8 min.", "r²SCAN single point for the elastic constants, 6 runs (48 atoms, 32 k-points): 15 to 35 s each on 16 vCPUs, summing to 2.0 min.", "Together these used 6.4 vCPU-hours."]}}